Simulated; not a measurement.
{"formula": "GdCu3Fe4O12", "space_group": "Im-3", "property": "Mössbauer parameters", "of": {"nucleus": "155Gd"}, "method": {"name": "r²SCAN", "program": "dft", "known_error": "In our tests its isomer shifts missed 17 measured ones by 0.02 mm/s on average, of a range of 0.7."}, "notes": ["The parameters are for atoms at rest. Velocities are for the γ ray of 86.5 keV. They are calculated without the U, on the structure and in the magnetic order that r²SCAN+U gave.", "The isomer shift is against a source in SmPd₃, from the density at the nucleus by a straight line that is fitted to the measured shifts of 17 sites. Thirteen of those sites are in closely related silicides, and none is in an oxide.", "The remaining notes are on the crystal's structure and ground state.", "The measured crystal that matches it was made under high pressure, and may be only metastable at normal pressure.", "In our tests on oxides, the gap in r²SCAN with a U missed measured ones by 0.5 eV on average, and was about as often too wide as too narrow.", "r²SCAN+U can choose the wrong magnetic order, or give one to a crystal that really has none."], "caution": "The crystal's structure or ground state is in some doubt; see the notes after the results.", "structure": {"cell": {"a": 7.381}, "sites": [["Gd", "2a", 0, 0, 0], ["Cu", "6b", 0, 0.5, 0.5], ["Fe", "8c", 0.25, 0.25, 0.25], ["O", "24g", 0, 0.1659, 0.3088]], "relaxed_in": "r²SCAN+U (U = 3 eV on Cu and 2.5 eV on Fe)", "starting_structure": "a measured one from the Crystallography Open Database"}, "values": {"sites": {"Gd": {"isomer_shift_mm_per_s": 0.66, "quadrupole_coupling_mm_per_s": 0}}}, "ground_state": {"method": "r²SCAN+U", "program": "dft", "energy_above_hull_meV_per_atom": 35, "magnetic_order": "antiferromagnetic"}, "notes_on_the_results": {"notes": ["No hyperfine field is given, since in our tests at Eu and Gd its contact part was 3 to 8 times the whole measured field.", "The remaining notes are on the crystal's structure and ground state.", "The electrons with a U may settle in several states, and this is the lowest that a search found in this cell."]}, "run_times": {"this_property": ["r²SCAN single point (40 atoms, 3×3×3 k-mesh, spin-polarised): 3.7 min on 4 vCPUs (AMD EPYC).", "r²SCAN single point (40 atoms, 5×5×5 k-mesh, spin-polarised): 2.6 min on 16 vCPUs (AMD EPYC).", "r²SCAN single point with electric field gradients, 3 runs (40 atoms, 5×5×5 k-mesh, spin-polarised): 2.3 to 13 min each on 16 vCPUs (AMD EPYC), summing to 23 min.", "Together these used 6.9 vCPU-hours."]}}